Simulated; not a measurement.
{"formula": "SbO2", "space_group": "Pnna", "property": "electric field gradients and quadrupole couplings", "method": {"name": "r²SCAN", "program": "dft", "known_error": "In our tests on 74 crystals, 83 quadrupole couplings of various elements lay typically 10% from the measured ones, and within 25% four times in five, though small ones can be far off."}, "notes": ["The gradients are for atoms at rest. Vzz is the tensor's principal value of largest size. A coupling is the size of eQVzz/h, for the isotope's tabulated quadrupole moment Q (Stone, IAEA, INDC(NDS)-0833, 2021). A site's number counts its element's sites in the structure's order.", "Spin–orbit coupling is left out, which can move the gradients at and beside Sb. In our tests it moved some heavy elements' by next to nothing, and Bi's in Bi₂Se₃ by over half.", "The remaining notes are on the crystal's structure and ground state.", "The gap in r²SCAN is typically 20 to 30% too narrow, by our tests."], "caution": "The crystal's structure or ground state is in some doubt; see the notes after the results.", "values": {"sites": {"Sb1": {"Vzz_1e21_V_per_m2": -31.1, "asymmetry": 0.25, "Vzz_axis": "along c", "isotope": "121Sb", "quadrupole_coupling_size_MHz": 409, "highest_NQR_line_MHz": 121}, "Sb2": {"Vzz_1e21_V_per_m2": 10.1, "asymmetry": 0.14, "Vzz_axis": "towards a neighbouring O", "isotope": "121Sb", "quadrupole_coupling_size_MHz": 132, "highest_NQR_line_MHz": 39.4}, "O1": {"Vzz_1e21_V_per_m2": -9.87, "asymmetry": 0.69, "isotope": "17O", "quadrupole_coupling_size_MHz": 6.11, "highest_NQR_line_MHz": 1.7}, "O2": {"Vzz_1e21_V_per_m2": 12.1, "asymmetry": 0.59, "isotope": "17O", "quadrupole_coupling_size_MHz": 7.51, "highest_NQR_line_MHz": 2.13}}}, "structure": {"cell": {"a": 5.505, "b": 11.863, "c": 4.84}, "sites": [["Sb", "4c", 0.25, 0, 0.2117], ["Sb", "4d", 0.6162, 0.25, 0.25], ["O", "8e", 0.0803, 0.0952, 0.9197], ["O", "8e", 0.139, 0.6906, 0.0029]], "relaxed_in": "r²SCAN", "starting_structure": "a calculated one from the Materials Project"}, "ground_state": {"method": "r²SCAN", "program": "dft", "energy_above_hull_meV_per_atom": 5, "magnetic_order": "none"}, "notes_on_the_results": {"notes": ["By Löwdin's projections, Sb1's p orbital along the axis of Vzz holds 0.75 electrons, and the two across it 0.50 each on average; Sb2's p orbital along the axis of Vzz holds 0.58 electrons, and the two across it 0.58 each on average. These counts move charge from anions to cations, so they compare only between sites with like neighbours, and to about 0.03 electron. In our tests such counts followed large changes of a gradient, but not always those of about 10%.", "The remaining notes are on the crystal's structure and ground state.", "The crystal lies 5 meV per atom above another structure of this formula, a measured one (COD 9005378) in space group C2/c."]}, "run_times": {"this_property": ["r²SCAN single point with electric field gradients (24 atoms, 120 k-points): 30 s on 4 vCPUs (AMD EPYC).", "r²SCAN single point (24 atoms, 120 k-points): 40 s on 4 vCPUs (AMD EPYC).", "Together these used 4.7 vCPU-minutes."]}}